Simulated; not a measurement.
{"formula": "Zn3TeSe2", "space_group": "Cc", "property": "point defect", "of": {"defect": "F on Te's site"}, "method": {"name": "DD-RSH-CAM supercell at one k-point, with the atoms held where r²SCAN+rVV10 left them after a search in PBEsol, and corrected for its size", "program": "VASP 6.6.1, with our DFT code for the band gap and the permittivities, and pydefect 0.10.1 for the correction", "known_error": "Seventeen donors' levels were 0.19 eV from measured ones on average, but the six deeper than 0.1 eV were 0.4 off and the worst 1.7."}, "notes": ["Charges from +1 to −1 were calculated, in a supercell of 48 atoms whose images lie 10.8 Å apart. There, at one mean-value k-point, away from Γ, VASP relaxed twelve defect structures with PBEsol, and then, with r²SCAN+rVV10, the best at each charge that the defect held. A relaxation stops, often at its first step in the second functional, once it is predicted to gain under 4 meV more in the first or 8 meV in the second, and that gain is counted. One that runs out of steps may have up to 50 meV left. The size correction (after Kumagai and Oba) uses a static permittivity of 9.8.", "Only the nearest neighbours are listed, so longer bonds may be left out.", "The remaining notes are on the crystal's structure and ground state.", "The gap in r²SCAN+rVV10 is typically 20 to 30% too narrow, by our tests.", "With spin–orbit coupling a gap in r²SCAN+rVV10 is usually too narrow, so it needn't be nearer the real one than the gap without."], "structure": {"cell": {"a": 7.088, "b": 12.278, "c": 7.086, "beta": 109.43}, "sites": [["Zn", "4a", 0, 0.0824, 0], ["Zn", "4a", 0.0215, 0.2409, 0.5016], ["Zn", "4a", 0.0264, 0.4066, 0.0202], ["Te", "4a", 0.3911, 0.0853, 0.1315], ["Se", "4a", 0.39, 0.2541, 0.6326], ["Se", "4a", 0.3912, 0.4172, 0.1319]], "relaxed_in": "r²SCAN+rVV10", "starting_structure": "a calculated one from the Alexandria database"}, "values": {"host_band_gap_eV": 2.81, "stable_charges": [1, -1], "transition_levels": [{"charges": "+1/-1", "above_valence_band_eV": 2.02, "below_conduction_band_eV": 0.79}]}, "ground_state": {"method": "r²SCAN+rVV10", "program": "our DFT code", "energy_above_hull_meV_per_atom": 14, "magnetic_order": "none"}, "notes_on_the_results": {"notes": ["VASP then ran DD-RSH-CAM on three of the defect's structures and on the perfect cell, with the atoms held. Those are the states that were stable in r²SCAN or might become so, and the hybrid hasn't tested any other charge. The valence-band top is the perfect cell's highest level, moved by r²SCAN's step from its k-point to the true top, and the gap of 2.8 eV is DD-RSH-CAM's by our DFT code. These values leave out spin–orbit coupling, which narrows the ground state's gap by 0.16 eV. DD-RSH-CAM's share of exact exchange falls from 100% at short range to 14% at long range, which is the inverse of the crystal's electronic permittivity, and is half way between at 0.4 Å.", "As the Fermi level rises through the gap, the defect's charge goes from +1 to −1. (+1/−1) lies 2.02 eV above the valence-band top and 0.79 eV below the conduction-band bottom. It takes more than one electron at once (negative U), and there the charge 0 lies 0.46 eV higher.", "Counting from the valence-band top, the study from r²SCAN+rVV10's energies, in HSE06's gap of 2.3 eV, has (+1/−1) at 1.57 eV. That puts (+1/−1) 0.70 eV below HSE06's conduction-band bottom.", "At a charge of +1, it has 2 Zn at 2.00 Å, where Te had 4 Zn at 2.61 Å (of which 2 Zn are now 3.58 to 3.62 Å away), and lies 0.8 Å off the site. At a charge of −1, it has 3 Zn at 2.00 to 2.78 Å, where Te had 4 Zn at 2.61 Å (of which 1 Zn is now 3.19 Å away), and lies 1.1 Å off the site, and one Zn atom has moved 1.3 Å towards the defect's site."]}, "run_times": {"this_property": ["Our DFT code, r²SCAN DFPT permittivity and Born charges with their ground state (12 atoms, 60 k-points, 6×6×6 k-mesh for the density and further k-points of its own for the field's response): 2.1 min on 16 vCPUs (AMD EPYC).", "Our DFT code, RPA@r²SCAN dielectric matrix at one q-point with its ground state (12 atoms, 3 k-points, 1,213 empty bands, 150 eV screening cutoff): 32 s on 16 vCPUs (AMD EPYC).", "Our DFT code, DD-RSH-CAM single point (12 atoms, 36 k-points): 2.2 min on 16 vCPUs (AMD EPYC).", "Our DFT code, r²SCAN single point (12 atoms, 36 k-points): 19 s on 4 vCPUs (Intel Xeon Platinum 8259CL).", "Our DFT code, r²SCAN single point (12 atoms, 135 k-points): 13 s on 16 vCPUs (Intel Xeon).", "Our DFT code, r²SCAN single point with band energies (12 atoms, 36 k-points, bands at 64 k-points): 9 s on 16 vCPUs (AMD EPYC).", "Our DFT code, r²SCAN single point with band energies, 2 runs (12 atoms): 10 s (36 k-points, bands at 5 k-points) and 36 s (4×4×4 k-mesh, bands at 4 k-points) on 4 vCPUs.", "Our DFT code, HSE06 single point (12 atoms, 36 k-points): 76 s on 16 vCPUs (AMD EPYC).", "Our DFT code, r²SCAN DFPT Γ-point phonons, permittivity and Born charges with their ground state (12 atoms, 60 k-points, 6×6×6 k-mesh for the density and further k-points of its own for the field's response): 10 s on one H100 GPU.", "pydefect, finite-size charge corrections, 13 runs: 2 to 3 s each on 4 vCPUs (AMD EPYC), summing to 30 s.", "Its runs, timed or not, include those on the perfect crystal, and the semilocal search for the defect's structures."]}}